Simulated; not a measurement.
{"subject": "Segregation of S to the coherent interface of Ir(111) with Ru(0001)", "series": ["Guests at the coherent interface of Ir(111) with Ru(0001), in which the guest changes", "S at the interfaces of Ir (fcc), in which the other material or the faces that meet changes"], "method": "Plane-wave PAW r²SCAN, at a cutoff of 570 eV, with no spin–orbit coupling, zero-point energy or entropy. The periodic cell has 120 sites and one guest for every 0.77 nm² of the interface, 9.4 Å from its images. Its size is fixed, and its second interface, whose atoms are held, is 13.3 Å away across the Ir. The learned potential PET-MAD proposed forms at the interface from 35 starts. r²SCAN relaxed 3 of those forms, mostly the likeliest to be lowest. The perfect crystal, in a cell of 108 sites, was searched likewise. The starts had the guest both on sites and in holes, and an atom that it replaces goes to the perfect crystal. A guest beside a vacancy wasn't tried, and a large one may lie lower there. Nor was it tried on the sites of the Ru or inside that, where it may lie lower. Relaxations ran to 0.015 eV/Å, looser than the program's default, on 6 k-points with a Gaussian smearing of 0.25 eV. Each energy is a single point on 36 k-points, at a smearing of 0.15 eV, with a search for lower electronic states, extrapolated to no smearing. In those the program solves a few k-points and interpolates to the rest, which isn't its default, and the search's trials take a coarser mesh. The other cells' meshes are about as dense. The other methods are such single points on r²SCAN's lowest structures, scaled to their own volume of Ir: PBEsol (360 eV, lengths × 0.9959) and RPBE (360 eV, lengths × 1.011). Neighbours are an element's atoms up to 1.25 times as far as its nearest. A segregation energy is a form's energy less that of the guest's lowest form in the perfect crystal, so a negative one means that the interface binds it. Whether the guest would dissolve or precipitate isn't tested.", "known_errors": "In our tests on 6 cases at interfaces, twice the area moved the lowest segregation energy by 0.04 eV on average (8% of the mean size, and at most 0.11 eV), and the change in the work of separation by 0.07 eV on average (8% of the mean size, and at most 0.18 eV). Harder searches on other potentials found a form over 0.05 eV lower, in the bulk or at the interface, in none of 20 random cases, and on the faces in 4 of 20. None of those tests had a compound wire or SiO2. ", "lab_check": "Too few measurements could be compared to pass or fail our segregation energies at interfaces. Against the only one, a loosely measured enthalpy at Al's interface with Al₂O₃, r²SCAN bound the guest too weakly, by 57% of the measured size.", "clean_interface": {"method": "r²SCAN", "surface_cells_of_wire_and_partner": [1, 1], "angle_between_their_shortest_lattice_vectors_deg": 0.0, "wire_strain_percent": 0, "partner_principal_strains_percent": [0.5, 0.5], "wire_thickness_A": 13.3, "partner_thickness_A": 8.5, "wire_atoms_in_a_full_layer": 12, "wire_atoms_added_at_the_interface": 0, "wires_outer_layers": [{"atoms": 12, "spacing_from_the_partners_first_layer_A": 2.17}], "pairs_across_the_interface": {"Ir-Ru": {"shortest_A": 2.68, "within_3.44_A": {"pairs_per_nm2": 46.9, "mean_A": 2.68}}}, "work_of_separation_J_m2": 5.48, "work_of_parting_one_layer_within_the_wire_J_m2": 4.76, "found_by": "learned potentials' searches over translations and the number of the wire's atoms, with the lowest forms relaxed in r²SCAN. The orientation and termination were chosen, and the interface was kept sharp."}, "in_the_perfect_crystal": [{"form": "in place of Ir", "r²SCAN": {"site_without_the_guest": {"neighbours": "12 Ir at a mean 2.72 Å", "Voronoi_volume_A3": 14.2}, "guest_off_that_site_A": 0.62, "guest_to_neighbours_A": {"Ir": [2.34, 2.34, 2.34, 2.35, 2.83, 2.83, 2.83, 2.83]}, "guest_Voronoi_volume_A3": 14.2, "largest_move_of_the_host_A": 0.05, "guest_Bader_charge_e": -0.19}}], "at_the_interface": [{"form": "in place of Ir, 0.5 Å from the plane", "such_places_per_nm2": 15.62, "r²SCAN": {"site_without_the_guest": {"neighbours": "3 Ru at a mean 2.68 Å and 9 Ir at a mean 2.73 Å", "Voronoi_volume_A3": 14.1}, "guest_off_that_site_A": 0.6, "guest_to_neighbours_A": {"Ru": [2.27, 2.27, 2.27], "Ir": [2.81, 2.82, 2.82, 2.83, 2.84, 2.84, 3.26, 3.27, 3.27]}, "guest_Voronoi_volume_A3": 14.3, "largest_move_of_the_host_A": 0.07, "guest_Bader_charge_e": -0.32, "segregation_energy_eV": -0.24}}, {"form": "in place of Ir, 3.7 Å from the plane", "such_places_per_nm2": 15.62, "r²SCAN": {"site_without_the_guest": {"neighbours": "12 Ir at a mean 2.72 Å", "Voronoi_volume_A3": 14.3}, "guest_off_that_site_A": 0.6, "guest_to_neighbours_A": {"Ir": [2.33, 2.34, 2.36, 2.37, 2.81, 2.83, 2.83, 2.86]}, "guest_Voronoi_volume_A3": 14.3, "largest_move_of_the_host_A": 0.05, "guest_Bader_charge_e": -0.2, "segregation_energy_eV": -0.03}}], "lowest_form": {"segregation_energy_eV": {"r²SCAN": -0.24, "PBEsol": -0.25, "RPBE": -0.24}, "agreement": "The methods agree on the sign. In r²SCAN, PBEsol and RPBE the interface binds the guest. They span 0.01 eV, or 4% of the largest."}, "cohesion": {"method": "The cell is parted between its two materials by 13 Å of vacuum, with a dipole correction, and relaxed. The change in the work of separation is the guest's energy on the faces less that in its lowest form at the interface (Rice and Wang's measure), so a positive one strengthens it and a negative one embrittles it. This is ideal brittle parting, with no plasticity, and it matters only as far as the guest gathers there. r²SCAN relaxed 4 of the potential's forms on the faces. The two materials stay joined at the cell's second interface.", "lab_check": "This sort missed its lab check, of the sign of a guest's effect on adhesion. With the guest in the lowest form that counted on either face, r²SCAN (in some cases r²SCAN+rVV10) had the right sign in 12 of 13 cases where it lowers a measured adhesion, and in 6 of 11 where it raises one (3 of 11 before we found values on oxides' faces unsound, and stopped counting them). With the guest kept on the wire's face those were 9 of 13 and 9 of 11. Most of the measurements are loose, and a bare face can be far more reactive than a real one.", "doubts": ["Some of these results are doubtful; see the notes after them."], "with_the_guest_on_the_face_of_the_wire": {"form": "added, 1.7 Å beyond the outermost plane of the face of Ir", "r²SCAN": {"guest_to_neighbours_A": {"Ir": [2.29, 2.29, 2.29]}, "largest_move_of_the_host_A": 0.09, "guest_Bader_charge_e": -0.25, "change_in_work_function_eV": -0.14, "segregation_energy_eV": -5.02}, "change_in_work_of_separation_eV_per_guest": {"r²SCAN": -4.78, "PBEsol": -4.56, "RPBE": -4.43}, "at_this_coverage": {"r²SCAN": {"J_m2": -1.0, "percent_of_the_clean_work": -18.2}}, "agreement": "The methods agree on the sign. In r²SCAN, PBEsol and RPBE it lowers the work of this parting, which isn't the easiest. They span 0.35 eV, or 7% of the largest."}, "with_the_guest_on_the_face_of_the_other_material": {"form": "added, 1.6 Å beyond the outermost plane of the face of Ru", "r²SCAN": {"guest_to_neighbours_A": {"Ru": [2.3, 2.3, 2.3]}, "largest_move_of_the_host_A": 0.13, "guest_Bader_charge_e": -0.51, "change_in_work_function_eV": 0.08, "segregation_energy_eV": -5.37}, "change_in_work_of_separation_eV_per_guest": {"r²SCAN": -5.13, "PBEsol": -4.9, "RPBE": -4.77}, "at_this_coverage": {"r²SCAN": {"J_m2": -1.07, "percent_of_the_clean_work": -19.5}}, "agreement": "The methods agree on the sign. In r²SCAN, PBEsol and RPBE it lowers the work of separation of the interface. They span 0.36 eV, or 7% of the largest."}, "notes_on_the_results": {"doubts": ["The clean Ir parts more easily within itself, so this isn't where the joint would break, and its own atoms may also gain by staying on the other face."]}}, "structure": {"about": "The lowest form at the interface, relaxed in r²SCAN, in Å, from the guest outwards. The interface is normal to z.", "cell": [[8.156, 4.709, 0.0], [-8.156, 4.709, 0.0], [0.0, 0.0, 21.83]], "atoms": "S 0.00 0.00 0.00; Ru -1.40 -0.82 1.58; Ru 0.01 1.63 1.58; Ru 1.42 -0.82 1.57; Ir -2.74 0.01 -0.63; Ir -1.35 -2.39 -0.63; Ir -1.37 2.39 -0.63; Ir 1.40 2.38 -0.63; Ir 1.39 -2.39 -0.63; Ir 2.77 0.01 -0.63; Ir -1.34 0.79 -2.87; Ir 0.01 -1.57 -2.87; Ir 1.37 0.78 -2.87; Ru -2.71 1.57 1.56; Ru 0.01 -3.14 1.56; Ru 2.73 1.57 1.55; Ru 0.01 0.00 3.69; Ir -2.68 -1.56 -2.85; Ir 0.01 3.11 -2.85; Ir 2.71 -1.56 -2.85; Ru -4.06 -0.79 1.57; Ru -2.71 -3.13 1.57; Ru -1.34 3.92 1.57; Ru 1.36 3.92 1.57; Ru 2.73 -3.13 1.57; Ru 4.08 -0.79 1.57; Ru -2.71 0.01 3.69; Ru -1.36 2.35 3.69; Ru -1.34 -2.36 3.69; Ru 1.37 -2.36 3.69; Ru 1.38 2.35 3.69; Ru 2.73 0.01 3.69; Ir -4.06 -2.35 -0.61; Ir -4.07 2.36 -0.61; Ir -4.06 0.79 -2.86; Ir -2.71 3.14 -2.86; Ir -1.34 -3.92 -2.86; Ir 4.09 0.79 -2.86; Ir -1.34 -0.78 -5.07; Ir 0.01 1.57 -5.07; Ir 1.37 -0.78 -5.07; Ir -5.42 0.00 -0.60; Ir 5.45 0.00 -0.60; Ir -2.71 1.57 -5.08; Ru -4.06 2.35 3.69; Ru -4.07 -2.35 3.69; Ir 0.01 -3.14 -5.08; Ir 2.74 1.57 -5.08; Ru -1.35 -0.79 5.80; Ru 0.01 1.57 5.80; Ru 1.37 -0.79 5.80; Ir -5.42 -1.57 -2.86; Ir -4.06 -0.78 -5.07; Ir -2.70 -3.14 -5.07; Ir -1.35 3.92 -5.07; Ru -5.43 0.00 3.68; Ir 4.09 -0.78 -5.07; Ru 5.45 0.00 3.68; Ru -2.71 1.57 5.81; Ru 0.01 -3.14 5.81; Ru 2.73 1.57 5.81; Ru -4.07 -0.79 5.80; Ru -2.71 -3.14 5.80; Ru -1.35 3.93 5.80; Ru 4.09 -0.79 5.80; Ir 0.02 0.00 -7.29; Ir -6.79 0.79 -2.86; Ir -5.43 1.57 -5.07; Ir -2.70 0.00 -7.29; Ir -1.34 -2.35 -7.29; Ir -1.34 2.36 -7.29; Ir 1.37 -2.35 -7.29; Ir 1.37 2.36 -7.29; Ir 2.73 0.00 -7.29; Ru 0.01 0.00 7.91; Ru -5.42 1.57 5.80; Ir -8.14 0.00 -0.61; Ru -2.71 0.00 7.91; Ru -1.35 -2.35 7.91; Ru -1.35 2.36 7.91; Ru 1.37 -2.35 7.91; Ru 1.37 2.36 7.91; Ru 2.73 0.00 7.91; Ir -6.78 -0.79 -5.07; Ir -4.06 2.35 -7.28; Ir -4.07 -2.35 -7.28; Ru -8.14 0.00 3.69; Ru -6.79 -0.78 5.80; Ir -5.42 0.00 -7.29; Ir 5.45 0.00 -7.29; Ru -4.06 -2.35 7.91; Ru -4.06 2.36 7.91; Ru -5.42 0.00 7.91; Ru 5.45 0.00 7.91; Ir -1.35 0.79 -9.50; Ir 0.01 -1.57 -9.50; Ir 1.37 0.79 -9.50; Ir -2.71 -1.57 -9.50; Ir 0.01 3.14 -9.50; Ir 2.73 -1.57 -9.50; Ir -1.35 -0.78 10.08; Ir 0.01 1.57 10.08; Ir 1.37 -0.78 10.08; Ir -4.06 0.79 -9.50; Ir -2.71 3.14 -9.50; Ir -1.34 -3.92 -9.50; Ir 4.09 0.79 -9.50; Ir -2.71 1.57 10.08; Ir 0.01 -3.14 10.08; Ir 2.73 1.57 10.08; Ir -4.06 -0.78 10.08; Ir -2.71 -3.14 10.08; Ir -1.35 3.93 10.08; Ir 4.09 -0.78 10.08; Ir -8.14 0.01 -7.28; Ir -5.42 -1.57 -9.50; Ru -8.14 0.00 7.91; Ir -5.42 1.57 10.08; Ir -6.78 0.79 -9.50; Ir -6.78 -0.78 10.08"}, "run_times": ["relaxations with the learned potential PET-MAD, which propose the guest's sites, 3 runs (108 to 120 atoms): 92 to 129 s each on 16 vCPUs (AMD EPYC, Intel Xeon).", "r²SCAN relaxation, 9 runs (108 to 121 atoms): 135 to 2,989 s each on 8 vCPUs (AMD EPYC, Intel Xeon).", "r²SCAN single point, with a search for lower electronic states, in the DFT code, 2 runs (108 to 120 atoms): 302 to 888 s each on 16 vCPUs (AMD EPYC, Intel Xeon).", "r²SCAN single point, with a search for lower electronic states, in the DFT code, 6 runs (108 to 121 atoms): 51 to 94 s each on one H100.", "PBEsol stresses of the perfect crystal, for its lattice, in the DFT code (1 atoms): 5 s on 16 vCPUs (AMD EPYC).", "PBEsol single point, with a search for lower electronic states, in the DFT code, 2 runs (108 atoms): 196 to 765 s each on 8 vCPUs (AMD EPYC, Intel Xeon).", "RPBE stresses of the perfect crystal, for its lattice, in the DFT code (1 atoms): 5 s on 16 vCPUs (AMD EPYC).", "RPBE single point, with a search for lower electronic states, in the DFT code, 2 runs (108 atoms): 175 to 204 s each on 8 vCPUs (AMD EPYC).", "PBEsol single point, with a search for lower electronic states, in the DFT code, 5 runs (120 to 121 atoms): 22 to 49 s each on one H100.", "PBEsol single point, with a search for lower electronic states, in the DFT code (120 atoms): 502 s on 16 vCPUs (Intel Xeon).", "RPBE single point, with a search for lower electronic states, in the DFT code, 5 runs (120 to 121 atoms): 24 to 37 s each on one H100.", "RPBE single point, with a search for lower electronic states, in the DFT code (120 atoms): 327 s on 16 vCPUs (AMD EPYC).", "r²SCAN relaxation (120 atoms): 16 s on one H200.", "r²SCAN relaxation, 5 runs (120 to 121 atoms): 20 to 26 s each on one H100.", "r²SCAN single point, with a search for lower electronic states, in the DFT code (120 atoms): 90 s on one H200."]}